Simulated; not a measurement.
{"formula": "NdPtGe2", "space_group": "Immm", "property": "electric field gradients and quadrupole couplings", "method": {"name": "r²SCAN", "program": "our DFT code", "known_error": "These runs use's own PAW data, which differ from the ground state's."}, "notes": ["The gradients are for atoms at rest. Vzz is the tensor's principal value of largest size. A coupling is the size of eQVzz/h, for the isotope's tabulated quadrupole moment Q (Stone, IAEA, INDC(NDS)-0833, 2021). A site's number counts its element's sites in the structure's order.", "Spin–orbit coupling is left out, which can move the gradients at and beside Pt. In our tests it moved some heavy elements' by next to nothing, and Bi's in Bi₂Se₃ by over half.", "We haven't compared a gradient at Pt with measurement, so the known error doesn't cover it.", "In our tests on five metals of lanthanides with 4f in the core, each relaxed in both codes, our DFT code's and VASP's gradients at atoms other than the lanthanide and Pt differed by up to a quarter, and small ones and their asymmetries by more.", "Any hyperfine field from the 4f moments of Nd is left out.", "The remaining notes are on the crystal's structure and ground state.", "Nd is calculated as trivalent, with its 4f electrons held in the core, so their moment and levels are left out. Its PAW file is pslibrary's, regenerated with an added f projector that was set by agreement with VASP.", "The ground state's values with spin–orbit coupling are our DFT code's without it, plus the changes that VASP finds in r²SCAN, since our DFT code can't add it with our PAW files that hold 4f electrons in the core."], "caution": "Some of these results are doubtful; see the notes after them.", "values": {"sites": {"Nd1": {"Vzz_1e21_V_per_m2": null}, "Nd2": {"Vzz_1e21_V_per_m2": null}, "Pt": {"Vzz_1e21_V_per_m2": 8.12, "asymmetry": 0.88, "Vzz_axis": "towards a neighbouring Ge"}, "Ge1": {"Vzz_1e21_V_per_m2": -9.95, "asymmetry": 0.45, "isotope": "73Ge", "quadrupole_coupling_size_MHz": 47.1, "highest_NQR_line_MHz": 7.73}, "Ge2": {"Vzz_1e21_V_per_m2": 3.72, "asymmetry": 0.12, "isotope": "73Ge", "quadrupole_coupling_size_MHz": 17.6, "highest_NQR_line_MHz": 2.93}, "Ge3": {"Vzz_1e21_V_per_m2": 9.01, "asymmetry": 0.14, "isotope": "73Ge", "quadrupole_coupling_size_MHz": 42.7, "highest_NQR_line_MHz": 7.11}}}, "structure": {"cell": {"a": 4.432, "b": 8.806, "c": 16.556}, "sites": [["Nd", "4g", 0, 0.2422, 0], ["Nd", "4i", 0, 0, 0.2025], ["Pt", "8l", 0, 0.2461, 0.3505], ["Ge", "4i", 0, 0, 0.4264], ["Ge", "4j", 0.5, 0, 0.0742], ["Ge", "8l", 0, 0.3493, 0.1989]], "relaxed_in": "r²SCAN", "starting_structure": "a calculated one from the Materials Project"}, "ground_state": {"method": "r²SCAN", "program": "our DFT code", "energy_above_hull_meV_per_atom": 0, "magnetic_order_without_4f_moments": "none"}, "notes_on_the_results": {"notes": ["In 10²¹ V/m², Vzz comes out as +6.31 (asymmetry 0.29) at Nd1 and −4.52 (asymmetry 0.07) at Nd2. That isn't given as a value, since the 4f electrons are frozen as a round shell, which leaves out their own gradient.", "At Pt, a coarser mesh of k-points changes the gradient by 6%.", "By Löwdin's projections in our DFT code, Pt's d orbitals hold 8.92 electrons, and dxy + dx²−y² − (dxz + dyz)/2 − dz² is +0.05, with z along the axis of Vzz. These counts move charge from anions to cations, so they compare only between sites with like neighbours, and to about 0.03 electron. A positive imbalance makes Vzz more positive, but uneven p orbitals, which aren't counted, often outweigh it.", "The gradient at Pt is what is left of large parts that cancel.", "At Ge1, Ge2 and Ge3, a coarser mesh of k-points may change the gradient by up to a quarter, or by 0.04 × 10²¹ V/m² where it is small.", "Where the asymmetry is near 1, Vzz's sign and axis say little.", "The remaining notes are on the crystal's structure and ground state.", "Learned potentials relaxed some other structures of this formula and put them higher, and DFT didn't calculate them, so one may still be lower."]}, "run_times": {"this_property": ["Our DFT code, r²SCAN single point with electric field gradients (16 atoms, 648 k-points): 4.0 min on 4 vCPUs (Intel Xeon).", "Our DFT code, r²SCAN single point with electric field gradients on a coarser k-mesh as a check (16 atoms, 288 k-points): 95 s on 4 vCPUs (Intel Xeon).", "Our DFT code, r²SCAN single point (16 atoms, 288 k-points): 24 s on 16 vCPUs (AMD EPYC).", "Together these used 29 vCPU-minutes."]}}